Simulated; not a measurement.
{"formula": "Li2ClF", "space_group": "P4/nmm", "property": "refractive index and optical absorption", "method": {"name": "r²SCAN by independent particles, moved to HSE06's gap, without excitons, local fields, phonons or spin–orbit coupling", "program": "dft", "known_error": "In our tests on 54 crystals with direct gaps over 1.2 eV, it missed the refractive index measured below the gap by 3% on average, while Abbe numbers were about a quarter too high, and absorption near the edge was often only half the measured."}, "notes": ["The onsets rest on HSE06's gap, which is too narrow in such halides, and leave out excitons, which lower a real edge and so take back part of that error. In our tests on five, that gap lay from 1.5 eV under the measured edge of absorption to 0.3 above it.", "The remaining notes are on the crystal's structure and ground state.", "The gap of a halide in r²SCAN is typically 25 to 35% too narrow, by our tests."], "values": {"refractive_index_at_long_wavelengths": 1.6, "electronic_permittivity": 2.56, "refractive_index_at_589_nm": 1.61, "refractive_index_at_589_nm_by_polarisation": {"across c": 1.62, "along c": 1.61}, "birefringence_at_long_wavelengths": 0.012, "birefringence_at_589_nm": 0.013, "abbe_number": 59, "onset_of_direct_absorption_at_1_per_μm_eV": 8.08, "onset_above_band_gap_eV": 0.09, "onset_of_direct_absorption_at_10_per_μm_eV": 8.41, "direct_absorption_at_589_nm_per_μm": 0, "efficiency_of_an_ideal_solar_cell_0.5_μm_thick_by_direct_absorption_percent": 0.0}, "structure": {"origin_choice": 2, "cell": {"a": 3.641, "c": 7.669}, "sites": [["Li", "2a", 0.75, 0.25, 0], ["Li", "2c", 0.25, 0.25, 0.3367], ["Cl", "2c", 0.25, 0.25, 0.6663], ["F", "2c", 0.25, 0.25, 0.0791]], "relaxed_in": "r²SCAN", "starting_structure": "a calculated one from the Alexandria database"}, "ground_state": {"method": "r²SCAN", "program": "dft", "energy_above_hull_meV_per_atom": 28, "magnetic_order": "none"}, "notes_on_the_results": {"notes": ["Every transition is moved up by 0.62 eV, which makes the least direct gap 8.07 eV, as in HSE06. The band gap in HSE06 is 7.99 eV, and without phonons nothing is absorbed between the two.", "The transition across r²SCAN's least direct gap, at Γ, is allowed: its Kane energy 2|p|²/m is 5.73 eV, as a mean over polarisations (8.6 across c and 0.00 along c). That is summed over the 2 transitions within about 0.03 eV of the lowest. Another strong transition lies only 0.10 eV higher, and isn't counted.", "Some polarisation reaches 1 per μm at 8.07 eV, and at 8.16 eV all of them do, a spread of 0.09 eV. By axis, it is first reached at 8.07 eV across c and 8.16 eV along c.", "Up to 15 eV, the mean ε₂, smoothed by 0.1 eV, has peaks of 3.5 at 9.3 eV, 5.5 at 11.1 eV, 4.9 at 11.7 eV and 4.8 at 12.6 eV."]}, "run_times": {"this_property": ["HSE06 single point with band energies (8 atoms, 75 k-points, bands at 5 k-points): 5 s on 16 vCPUs (Intel Xeon).", "r²SCAN single point with independent-particle optics (8 atoms, 192 k-points, 48-point k-mesh for the optics, 47 bands, k·p interpolation between the k-points): 26 s on 4 vCPUs (Intel Xeon).", "r²SCAN single point with independent-particle optics (8 atoms, 192 k-points, 1 k-point for the optics, 18 empty bands): 6 s on 4 vCPUs (Intel Xeon).", "Together these used 3.5 vCPU-minutes."]}}